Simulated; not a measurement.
{"formula": "DySnGe", "space_group": "Cmcm", "property": "plasma frequency and Fermi velocity", "method": {"name": "r²SCAN", "program": "Our DFT code and BoltzTraP2 26.3.1", "known_error": "In our tests on 28 metals, its plasma frequencies missed the measured ones by 13% in the median and were mostly too high, most of all in the magnets Fe and FeSn, at 1.7 and 2.6 times the measured."}, "notes": ["BoltzTraP2 interpolated the bands from 643 irreducible k-points. The sums over the Fermi surface are at 300 K, without spin–orbit coupling. The plasma frequency is Drude's, unscreened. All electrons are taken to have one mean free path λ, which isn't calculated. Correlations that make electrons heavier are left out.", "The remaining notes are on the crystal's structure and ground state.", "Dy is calculated as trivalent, with its 4f electrons held in the core, so their moment and levels are left out. Its PAW file is pslibrary's, regenerated with an added f projector that was set by agreement with VASP.", "The ground state's values with spin–orbit coupling are our DFT code's without it, plus the changes that VASP finds in r²SCAN, since our DFT code can't add it with our PAW files that hold 4f electrons in the core."], "structure": {"cell": {"a": 4.237, "b": 16.592, "c": 4.028}, "sites": [["Dy", "4c", 0, 0.0956, 0.25], ["Sn", "4c", 0, 0.7442, 0.25], ["Ge", "4c", 0, 0.4496, 0.25]], "relaxed_in": "r²SCAN", "starting_structure": "a calculated one from the Materials Project"}, "values": {"plasma_frequency_eV": 5.29, "rms_fermi_velocity_1e5_m_per_s": 8.01, "resistivity_times_mean_free_path_1e-16_ohm_m2": 15.2, "lowest_plasma_frequency_eV": 3.38, "highest_plasma_frequency_eV": 6.61, "resistivity_times_mean_free_path_along_best_axis_1e-16_ohm_m2": 10.4, "resistivity_times_mean_free_path_along_worst_axis_1e-16_ohm_m2": 29.2}, "ground_state": {"method": "r²SCAN", "program": "our DFT code", "energy_above_hull_meV_per_atom": 0, "magnetic_order_without_4f_moments": "none"}, "notes_on_the_results": {"notes": ["The plasma frequency is 6.61 eV along c, 5.39 along a and 3.38 along b, with a root mean square of 5.29. On their own k-mesh, these sums have 0.39 states per eV and atom at the Fermi level.", "The resistivity times λ is 10.4 × 10⁻¹⁶ Ω m² along c, 15.1 along a and 29.2 along b, with a harmonic mean of 15.2."]}, "run_times": {"this_property": ["Our DFT code, r²SCAN single point with band energies (6 atoms, 320 k-points, bands at 102 k-points): 18 s on 4 vCPUs (AMD EPYC).", "Our DFT code, r²SCAN single point with band energies, 4 runs (6 atoms, 320 k-points): from 8 s (bands at 246 k-points) to 12 s (bands at 320 k-points) on 16 vCPUs, summing to 42 s.", "BoltzTraP2, band interpolation and Boltzmann transport, 3 runs (6 atoms, 4 bands): from 6 s (246 irreducible k-points) to 8 s (643 irreducible k-points) on 4 vCPUs (AMD EPYC), summing to 21 s.", "Together these used 14 vCPU-minutes."]}}